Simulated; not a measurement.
{"formula": "Rb3Cd4F12", "space_group": "Im-3m", "property": "relaxed structure and formation energy", "method": {"name": "r²SCAN", "program": "dft", "known_error": "On oxides and halides in our tests, it missed measured formation enthalpies by 0.07 eV per atom and volumes by 1% on average. Its competing phases and elements may have used any of our builds. Put on one zero, their energies agreed within 0.13 meV per atom in nine of ten, but about one magnetic run in fifty ended in another state."}, "notes": ["A learned potential took the relaxation's first steps, and DFT finished it. No distortion of lower symmetry was looked for, except any that an order of spins or orbitals brings, so the crystal may be unstable against one.", "The hull is built from a list of measured and predicted phases of these elements, in the same method. Most of those were relaxed by a learned potential and then loosely by DFT, which in a few left the potential's cell as it was.", "The states at the Fermi level are averaged over about 0.1 eV.", "The formation energy is relative to bcc Rb, hcp Cd and F₂ molecules.", "Our list of phases has no other structure of this formula, so none was compared."], "caution": "Some of these results are doubtful; see the notes after them.", "values": {"formation_energy_eV_per_atom": -2.53, "energy_above_hull_meV_per_atom": 10, "cohesive_energy_eV_per_atom": 3.43, "band_gap_eV": 0.0, "states_at_fermi_level_per_eV_per_atom": 0.31, "unenhanced_sommerfeld_coefficient_mJ_per_K2_per_mol_of_atoms": 0.74, "density_g_per_cm3": 4.67, "volume_Å3_per_atom": 17.48, "magnetic_order": "none", "dimensions_of_bonding": 3, "is_polar": false, "nearest_neighbours_Å": {"Cd–F": 2.18, "Rb–F": 2.96}, "neighbours": {"Rb": "12 F (4 at 2.96 and 8 at 3.09 Å) [RbF₁₂ cuboctahedron]", "Cd": "6 F at 2.18 Å [CdF₆ octahedron, angles 86 to 94°]", "F": "2 Cd at 2.18 Å (174° apart) and 3 Rb (1 at 2.96 and 2 at 3.09 Å)"}, "shortest_distances_of_other_pairs_Å": {"Rb–Cd": 3.78}, "lowest_mixture_of_other_formulas": [{"formula": "RbCdF3", "space_group": "Pm-3m", "share_of_atoms": 0.658, "formation_energy_eV_per_atom": -2.712, "structure_is_from": "the Materials Project"}, {"formula": "CdF2", "space_group": "Fm-3m", "share_of_atoms": 0.237, "formation_energy_eV_per_atom": -2.495, "structure_is_from": "the Materials Project"}, {"formula": "RbF3", "space_group": "R-3m", "share_of_atoms": 0.105, "formation_energy_eV_per_atom": -1.562, "structure_is_from": "our own calculations"}], "energy_above_that_mixture_meV_per_atom": 10}, "structure": {"cell": {"a": 8.726}, "sites": [["Rb", "6b", 0, 0.5, 0.5], ["Cd", "8c", 0.25, 0.25, 0.25], ["F", "24h", 0, 0.2597, 0.2597]], "relaxed_in": "r²SCAN", "before_relaxation": {"source": "a calculated one from the Alexandria database", "space_group": "Im-3m", "cell": {"a": 8.892}, "sites": [["Rb", "6b", 0, 0.5, 0.5], ["Cd", "8c", 0.25, 0.25, 0.25], ["F", "24h", 0, 0.2599, 0.2599]]}}, "notes_on_the_results": {"notes": ["Through its 6 F, Cd shares corners with 6 Cd (Cd–F–Cd 174°). That count leaves out Rb.", "The relaxed crystal is itself among the listed phases, one from Alexandria.", "No lower state came from starting with parallel spins.", "By the formula's charges, its anions' p bands have holes, which r²SCAN tends to spread too far. A real crystal would probably trap those, on single anions or between two, and so have a gap."]}, "run_times": {"relaxation_and_ground_state": ["The learned potential PET-MAD, first guess at the structure, which DFT may not use (19 atoms): 10 s on 4 vCPUs (AMD EPYC).", "r²SCAN single point, 5 runs (19 atoms): from 6 s (4×4×4 k-mesh, light settings) to 34 s (7×7×7 k-mesh) on 4 vCPUs (Intel Xeon), summing to 73 s.", "r²SCAN relaxation (19 atoms, 5×5×5 k-mesh, 4 steps): 10 s on 16 vCPUs (Intel Xeon).", "r²SCAN single point with band energies (19 atoms, 6×6×6 k-mesh, bands at 47 k-points): 17 s on 16 vCPUs (Intel Xeon).", "Together these used 13 vCPU-minutes."]}}